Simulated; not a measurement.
{"formula": "Y8InAl2", "space_group": "Immm", "property": "Bader charges", "method": {"name": "r²SCAN, with Bader's analysis of the density", "program": "our DFT code", "known_error": "In our tests on over 100 crystals, our DFT code's and VASP's mean charges of an element differed by 0.01 e in the median, and by about 0.3 e at most, in perchlorates, where our DFT code's match a calculation with all the electrons."}, "notes": ["Sites are numbered by element in the order of the structure's list, and are given only where an element's atoms differ by 0.05 e or more.", "A Bader charge is not an oxidation state: in a salt it's usually smaller, and in an alloy it also counts how the atoms share the space.", "Our own script averages the atoms' charges, and gives any maximum of the density on a bond between two like atoms of a non-metal or metalloid to those atoms.", "Electrons between the atoms, as in an electride, count as an atom's unless the density has a maximum there.", "The remaining notes are on the crystal's structure and ground state.", "r²SCAN can give a metal moments that are too large, or that the real one lacks, and can choose the wrong order."], "structure": {"cell": {"a": 5.006, "b": 8.286, "c": 15.144}, "sites": [["Y", "4g", 0, 0.3043, 0], ["Y", "4i", 0, 0, 0.1501], ["Y", "8l", 0, 0.2155, 0.3427], ["In", "2b", 0, 0.5, 0.5], ["Al", "4j", 0.5, 0, 0.3067]], "relaxed_in": "r²SCAN", "starting_structure": "a calculated one from the Alexandria database"}, "values": {"mean_charges_e": {"Y": 0.92, "In": -2.36, "Al": -2.51}, "charges_of_unlike_sites_e": {"Y1": 0.76, "Y2": 0.77, "Y3": 1.08}, "mean_basin_volumes_Å3": {"Y": 23.3, "In": 44.5, "Al": 41.8}}, "ground_state": {"method": "r²SCAN", "program": "our DFT code", "energy_above_hull_meV_per_atom": 93, "magnetic_order": "antiferromagnetic"}, "run_times": {"this_property": ["Our DFT code, r²SCAN single point with Bader charges (22 atoms, 150 k-points, spin-polarised): 65 s on 16 vCPUs (AMD EPYC)."]}}